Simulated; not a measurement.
{"formula": "Ho6Mn23", "space_group": "Fm-3m", "property": "magnetic moments under pressure", "method": {"name": "r²SCAN, from cells of slightly less and more volume with the shape and atoms relaxed, at 0 K", "program": "our DFT code", "known_error": "In our tests of r²SCAN on three strongly magnetic metals, the net moment's fall with pressure was within 12% of the measured one in two of them, but three times too small in YFe₂, and in 29 crystals whose d ln m/d ln V was 1 or more, another meta-GGA found no magnetic order in half, and typically differed by a factor of two in the rest; none of those tests used our PAW files with 4f in the core."}, "notes": ["r²SCAN can give V, Cr or Mn moments that are too large, or that the real metal lacks, and may then make it far too soft. In one test, on ten metals in which a third or more of the atoms were of those elements and had at least 1 μB, three bulk moduli were 24 to 43% below the measured ones, and the rest within 18%.", "The remaining notes are on the crystal's structure and ground state.", "Ho is calculated as trivalent, with its 4f electrons held in the core, so their moment and levels are left out. Its PAW file is pslibrary's, regenerated with an added f projector that was set by agreement with VASP.", "r²SCAN can give a metal moments that are too large, or that the real one lacks, and can choose the wrong order.", "r²SCAN's large moments on Mn made several metals' volumes over 5% too large in our tests."], "caution": "The crystal's structure or ground state is in some doubt; see the notes after the results.", "values": {"log_moment_slope_with_log_volume": 0.63, "hydrostatic_bulk_modulus_GPa": 69.0}, "structure": {"cell": {"a": 12.677}, "sites": [["Ho", "24e", 0.296, 0, 0], ["Mn", "4a", 0, 0, 0], ["Mn", "24d", 0, 0.25, 0.25], ["Mn", "32f", 0.1197, 0.1197, 0.1197], ["Mn", "32f", 0.3224, 0.3224, 0.3224]], "relaxed_in": "r²SCAN", "starting_structure": "a measured one from the Crystallography Open Database"}, "ground_state": {"method": "r²SCAN", "program": "our DFT code", "energy_above_hull_meV_per_atom": 0, "magnetic_order_without_4f_moments": "ferrimagnetic"}, "notes_on_the_results": {"notes": ["With 2% less and more volume (steps of 0.02 in ln V), and the shape and atoms relaxed, in the same magnetic order, the pressure changes by +1.43 and −1.33 GPa, which is a bulk modulus of 69.0 GPa.", "The integral of the spin density's size, which is 3.18 μB per atom, changes by −1.29% when squeezed and by +1.22% when stretched, so d ln m/d ln V is 0.63. The net moment changes by −0.011 and +0.004 μB per formula unit.", "The remaining notes are on the crystal's structure and ground state.", "Its volume ends 8% larger than in the measured structure from which it began, which is beyond the usual error."]}, "run_times": {"this_property": ["Our DFT code, r²SCAN relaxation in a fixed cell, 3 runs (29 atoms, 6×6×6 k-mesh, spin-polarised): from 88 s (2 steps) to 1.7 min (3 steps) on 16 vCPUs (Intel Xeon), summing to 4.8 min."]}}